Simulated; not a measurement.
{"formula": "AgCu2F6", "space_group": "P2_1/c", "property": "magnetic ground state among collinear orders", "method": {"name": "r²SCAN+U (U = 3 eV on Cu)", "program": "dft", "known_error": "It can choose the wrong order, or give one to a crystal that really has none, and on three antiferromagnets of divalent Cu in our tests, r²SCAN with a U made the strongest coupling 1.3 to 1.9 times the measured one. Its competing phases and elements may have used any of our builds. Put on one zero, their energies agreed within 0.13 meV per atom in nine of ten, but about one magnetic run in fifty ended in another state."}, "notes": ["The moments are spins alone, and a site's is that within a sphere whose radius is about 0.4 of its atom's shortest bond.", "A label such as F2 counts that element's sites, in the structure's order.", "Where Cu is beyond divalent, the gap and the moments can be false: r²SCAN with a U gave both to LaCuO₃, whose films are paramagnetic metals (Wang et al., arXiv:2504.07369, 2025).", "With a U, an order of the d orbitals can distort a crystal far more than it really does."], "caution": "Some of these results are doubtful; see the notes after them.", "values": {"magnetic_order": "antiferromagnetic", "kind_of_order_is_decided_in_this_method": true, "net_moment_μB_per_formula_unit": 0.0, "site_moments_μB": {"Ag": [0.56, -0.56], "Cu": [0.78, -0.78], "F2": [0.04, -0.04], "F1": [0.04, -0.04]}, "list_of_orders_from_another_structure_or_filling": [{"order": "the ground state's order (spins opposed in all of the Ag–Cu pairs at 3.37 Å, all of the Cu–Cu pairs at 3.49 Å and half at 3.67 Å)", "energy_meV_per_magnetic_atom": -18.3}, {"order": "spins opposed in all of the Ag–Cu pairs at 3.37 Å, none of the Cu–Cu pairs at 3.49 Å and half at 3.67 Å", "energy_meV_per_magnetic_atom": -17.6}, {"order": "spins opposed in none of the Ag–Cu pairs at 3.37 Å, all of the Cu–Cu pairs at 3.49 Å and half at 3.67 Å", "energy_meV_per_magnetic_atom": -16.8}, {"order": "Ag opposed to Cu (spins opposed in all of the Ag–Cu pairs at 3.37 Å, none of the Cu–Cu pairs at 3.49 Å and none at 3.67 Å)", "energy_meV_per_magnetic_atom": -12.6}, {"order": "parallel spins", "energy_meV_per_magnetic_atom": 0}]}, "structure": {"cell": {"a": 4.741, "b": 4.666, "c": 10.756, "beta": 108.13}, "sites": [["Ag", "2a", 0, 0, 0], ["Cu", "4e", 0.3366, 0.0042, 0.3306], ["F", "4e", 0.0572, 0.2044, 0.834], ["F", "4e", 0.2857, 0.6726, 0.984], ["F", "4e", 0.4138, 0.1963, 0.1871]], "relaxed_in": "r²SCAN+U (U = 3 eV on Cu)", "starting_structure": "a calculated one from the Alexandria database"}, "ground_state": {"method": "r²SCAN+U", "program": "dft", "energy_above_hull_meV_per_atom": 16}, "notes_on_the_results": {"notes": ["By their coarse meshes of k-points, the list's energies can be several meV off.", "The runs in the list of orders had another structure, spin state or filling of the orbitals than the ground state, so their energies don't measure the coupling of its spins.", "The crystal's relaxation began in space group P4_2/mnm with 18 atoms in the primitive cell, and didn't keep that symmetry.", "Spins are opposed in all of the Ag–Cu pairs at 3.41 Å and in all of the Cu–Cu pairs at 3.49 Å. The spins form alternating (100) layers, 1.5 Å apart. In the usual tetragonal axes of the undistorted crystal, they are (101) layers.", "This is the lowest state found from 22 collinear starts. The list's distances and energies, per Ag or Cu atom, are from rougher runs with fewer k-points, on the structure to which parallel spins first relaxed. With the two compared states relaxed and with the full k-points, this state lies 28 meV per Ag or Cu atom below parallel spins. In rougher runs, whose k-points may differ, another magnetic order lies only 2.0 meV per Ag or Cu atom above the one that is given, and has a gap in r²SCAN+U that is about 0.3 eV narrower. The list leaves out further states, from −16.3 up.", "Parallel spins gain 47 meV per Ag or Cu atom by a distortion that changes the crystal's symmetry, to which an opposed order led, and the comparison allows for that.", "The electrons with a U may settle in several states, and this is the lowest that a search found in this cell. The orbitals with a U have less symmetry than the starting structure, and the atoms were free to follow.", "The crystal has moments on Ag, which has no U, and in our tests on such compounds the gap in r²SCAN+U was typically a third of HSE06's."]}}